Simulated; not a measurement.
{"formula": "RbCaF3", "space_group": "Pm-3m", "property": "the elastic constants, and the bulk, shear and Young's moduli", "method": {"name": "small strains, starting from the crystal as relaxed in optB88-vdW", "program": "VASP 6.6.1", "run_in": "optB88-vdW", "as_run": ["VASP strained the relaxed crystal, in optB88-vdW."], "in_general": "The cell is strained slightly along each independent direction, its atoms are relaxed, and the elastic constants are read from the stresses, in the ground state's own method and magnetic order. The moduli are Hill's means for a dense polycrystal at 0 K. They say how a perfect crystal gives at first, and nothing of when it yields or breaks. Our DFT code, VASP or ABINIT gives the forces and stresses, and our own scripts fit the constants to them. Outside our DFT code they also relax the atoms, and they correct VASP's stress for its cutoff."}, "notes": ["VASP strained the relaxed crystal, in optB88-vdW."], "structure": {"cell": {"a": 4.456}, "sites": [["Rb", "1a", 0, 0, 0], ["Ca", "1b", 0.5, 0.5, 0.5], ["F", "3c", 0, 0.5, 0.5]], "relaxed_in": "optB88-vdW", "starting_structure": "a measured one from the Crystallography Open Database"}, "values": {"bulk_modulus_in_GPa": 54, "shear_modulus_in_GPa": 29, "Young's_modulus_in_GPa": 75}, "notes_on_the_results": {"notes": ["Elastic constants in GPa (atoms relaxed under strains of about 1%): C₁₁ = 118, C₁₂ = 22.4, C₄₄ = 21.0.", "A polycrystal, by Hill's mean: bulk modulus 54.4 GPa, shear modulus 29.4 GPa, Young's modulus 74.7 GPa, Poisson's ratio 0.27."]}, "run_times": {"this_calculation": ["The learned potential PET-OMat, finite-difference Hessian to precondition DFT's relaxation, 2 runs (5 atoms): 1 s each on 4 vCPUs (AMD EPYC).", "VASP, optB88-vdW relaxation in a fixed cell for the elastic constants, 2 runs (5 atoms, 256 k-points, 1 step): 41 to 52 s each on 16 vCPUs (AMD EPYC).", "Together these used 25 vCPU-minutes."]}}